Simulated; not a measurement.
{"formula": "SrBiO3", "space_group": "P2_1/c", "property": "lattice thermal conductivity", "of": {"temperature_K": 600}, "method": {"name": "the phonons' Boltzmann equation with three-phonon, four-phonon and isotope scattering, and wave-like tunnelling between branches, on forces from r²SCAN", "program": "The DFT code, phono3py 4.13 and FourPhonon 1.3, with our own scripts for the force constants", "known_error": "In our tests near 300 K, some in PBEsol, crystals that were too anharmonic for this method or had imaginary modes came out at 0.3 to 4 times the measured value."}, "notes": ["Wavevectors q are in the reciprocal axes of the conventional cell.", "The vibrations are calculated without spin–orbit coupling, which can shift them with such heavy atoms.", "The remaining notes are on the crystal's structure and ground state.", "With spin–orbit coupling a gap in r²SCAN is usually too narrow, so it needn't be nearer the real one than the gap without."], "caution": "Some of these results are doubtful; see the notes after them.", "structure": {"cell": {"a": 5.947, "b": 6.128, "c": 10.363, "beta": 124.94}, "sites": [["Sr", "4e", 0.2366, 0.0502, 0.7507], ["Bi", "2a", 0, 0, 0], ["Bi", "2d", 0.5, 0, 0.5], ["O", "4e", 0.1298, 0.2154, 0.4413], ["O", "4e", 0.2345, 0.6932, 0.4476], ["O", "4e", 0.3419, 0.0417, 0.2376]], "relaxed_in": "r²SCAN", "starting_structure": "a measured one from the Crystallography Open Database"}, "values": {"conductivity_W_per_m_K": null}, "ground_state": {"method": "r²SCAN", "program": "dft", "energy_above_hull_meV_per_atom": 0, "magnetic_order": "none"}, "notes_on_the_results": {"notes": ["The conductivity isn't settled, since at 600 K the calculated widths of its phonons are on average 13.2% of their frequencies, and we trust this perturbation theory only up to 8%. The fitted force constants give no imaginary phonon.", "The solution itself came to 1.27 W/(m K), as a mean over directions. That and the figures below may be far off, and count as no values. In our tests, crystals that were too anharmonic mostly came out at 0.4 to 0.9 times their measured conductivities, but CuI at 4 times. The force constants were fitted to the forces in 70 randomly displaced supercells, with Born charges found by perturbation theory with r²SCAN.", "By direction, the solution came to 1.29 W/(m K) along a, 1.24 along b and 1.29 along c.", "The heat capacity is 2.58 MJ/(m³ K). In displacements as large as classical thermal motion's, the cubic forces are 27% of the harmonic ones. The strongest bonds set that figure, which says little of a loosely held atom. Over all the modes, most of which carry little heat, the phonons' widths are on average 13.2% of their frequencies. Four-phonon collisions make 24% of the scattering of those that carry the heat.", "Half of the heat is carried by phonons below 44 cm⁻¹, and nine tenths below 361, in a spectrum that reaches 554. Half is carried by free paths of over 6.7 nm, in modes that hold 0.48% of the heat capacity. Half is carried by phonons that are faster than 2.4 km/s, and half by those that live longer than 2.6 ps. These medians follow whichever modes still carry the heat, so more scattering can raise them.", "By frequency, in steps of 50 cm⁻¹ from zero, the shares of the heat are 53, 23, 5, 2, 2, 2, 2, 3 and 4%, with 3% above 450. By branch, counted from the lowest at each wavevector, the first 6 carry 20, 21, 24, 2, 1 and 1%, and the other 54 together 30%.", "These are the 8 modes with the largest shares of the heat on this mesh of 315 wavevectors, each with its number of equivalent wavevectors, its frequency, speed and lifetime, and their joint share: branch 3 at q = (1/9, 0, −1/5), ×2, 34 cm⁻¹, 4.7 km/s, 8.3 ps, 4.4%; branch 3 at q = (0, 1/7, 0), ×2, 40 cm⁻¹, 5.0 km/s, 5.3 ps, 3.8%; branch 3 at q = (0, 0, 1/5), ×2, 40 cm⁻¹, 4.9 km/s, 5.2 ps, 3.1%; branch 3 at q = (1/9, 0, 0), ×2, 37 cm⁻¹, 4.6 km/s, 5.7 ps, 3.0%; branch 3 at q = (0, 1/7, 1/5), ×4, 56 cm⁻¹, 4.7 km/s, 2.9 ps, 2.9%; branch 2 at q = (0, 0, 1/5), ×2, 22 cm⁻¹, 2.7 km/s, 15 ps, 2.7%; branch 3 at q = (1/9, 1/7, −1/5), ×4, 53 cm⁻¹, 4.6 km/s, 2.8 ps, 2.6%; branch 1 at q = (1/9, 0, −1/5), ×2, 20 cm⁻¹, 2.7 km/s, 12 ps, 2.1%. The modes nearest Γ also stand for the longer waves that the mesh misses, so their shares, and those of the lowest frequencies, depend on the mesh. The four-phonon rates are sampled at random, so the lifetime and share of a mode that is scattered mostly that way can be far off.", "It would be 18% higher without four-phonon scattering, the same with one isotope of each element, and the same by relaxation times. Tunnelling between modes gives 53% of it, or 0.68 W/(m K), which is left out of the shares of the heat above. Tunnelling isn't calculated again for any figure in grains, with one isotope or without four-phonon scattering. Our own correction for the longest sound waves, which phono3py's mesh samples poorly, gives 8% of the conductivity. In grains of 100 nm, whose walls scatter every phonon, it is 1.20 W/(m K), or 94% as much.", "At 600 K its phonons are strongly damped. Heat then also shifts their frequencies, which is left out, and can change the value by a third or more.", "A separate calculation of its harmonic spectrum, by frozen waves, found no imaginary mode at its own wavevectors.", "The remaining notes are on the crystal's structure and ground state.", "Learned potentials relaxed some other structures of this formula and put them higher, and DFT didn't calculate them, so one may still be lower.", "At its size, the gap in r²SCAN is typically 20 to 40% too narrow, by our tests, and can be under half the real one."]}, "run_times": {"this_property": ["Drawing of randomly displaced supercells: 2 s on 4 vCPUs (AMD EPYC).", "r²SCAN single point, 74 runs: from 8 s to 51 s (both of those: 80 atoms, 4 k-points) on 16 vCPUs, summing to 25 min.", "r²SCAN DFPT permittivity and Born charges with their ground state (20 atoms, 72 k-points, further k-points of its own for the field's response): 1.9 min on 16 vCPUs (AMD EPYC).", "phono3py and FourPhonon, phonon Boltzmann transport with three-phonon scattering and randomly sampled four-phonon processes, after a fit of force constants to given forces (20 atoms, 315 three-phonon q-points): 5.5 min on 16 vCPUs (AMD EPYC).", "Together these used 8.6 vCPU-hours."]}}